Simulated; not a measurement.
{"formula": "Mo3FeNiN", "space_group": "P2_13", "property": "magnetocrystalline anisotropy and orbital moments", "method": {"name": "r²SCAN with spin–orbit coupling, by second variation with a local stand-in for r²SCAN's exchange–correlation kernel in the spins' response", "program": "dft", "known_error": "We haven't tested its orbital moments against measurements."}, "notes": ["Orbital moments are means over a site's atoms, within atomic spheres, in second variation, and positive where parallel to the atom's spin.", "The finest k-mesh has 128 points, with 164 empty bands and a smearing of 0.1 eV.", "The remaining notes are on the crystal's structure and ground state.", "r²SCAN can give a metal moments that are too large, or that the real one lacks, and can choose the wrong order."], "values": {"anisotropy_constant_MJ_per_m3": null, "spin_magnetisation_T": 0.44, "orbital_moments_μB": {"spins along a": {"Mo": -0.002, "Fe": 0.059, "Ni": 0.015}}}, "structure": {"cell": {"a": 6.667}, "sites": [["Mo", "12b", 0.0443, 0.1277, 0.7981], ["Fe", "4a", 0.1762, 0.1762, 0.1762], ["Ni", "4a", 0.5678, 0.5678, 0.5678], ["N", "4a", 0.8756, 0.8756, 0.8756]], "relaxed_in": "r²SCAN", "starting_structure": "a calculated one from the Materials Project"}, "ground_state": {"method": "r²SCAN", "program": "dft", "energy_above_hull_meV_per_atom": 20, "magnetic_order": "ferromagnetic"}, "notes_on_the_results": {"notes": ["Spin–orbit coupling is added to the collinear state by second variation. In r²SCAN the spin moments within atomic spheres are Mo −0.06, Fe 2.89, Ni 0.25 μB.", "The crystal and its order are cubic, so to second order in the coupling no direction is favoured. The fourth-order constant that is left isn't calculated. In a metal it is usually some hundredths of a MJ/m³, but can be much more where an atom has a large orbital moment."]}, "run_times": {"this_property": ["r²SCAN single point with force-theorem magnetic anisotropy (24 atoms, 128 k-points, spin-polarised): 59 s on 16 vCPUs (AMD EPYC)."]}}